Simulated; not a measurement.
{"formula": "CoSb2", "space_group": "P2_1/c", "property": "Bader charges", "method": {"name": "r²SCAN, with Bader's analysis of the density", "program": "our DFT code", "known_error": "In our tests on over 100 crystals, our DFT code's and VASP's mean charges of an element differed by 0.01 e in the median, and by about 0.3 e at most, in perchlorates, where our DFT code's match a calculation with all the electrons."}, "notes": ["A Bader charge is not an oxidation state: in a salt it's usually smaller, and in an alloy it also counts how the atoms share the space.", "Our own script averages the atoms' charges, and gives any maximum of the density on a bond between two like atoms of a non-metal or metalloid to those atoms.", "Electrons between the atoms, as in an electride, count as an atom's unless the density has a maximum there.", "The values leave out spin–orbit coupling.", "The remaining notes are on the crystal's structure and ground state.", "r²SCAN puts the magnetic metals Cr, Fe and Co too low in energy beside many of their compounds, so one that has been made can seem unstable, most of all where that element is among its competing phases."], "structure": {"cell": {"a": 6.491, "b": 6.38, "c": 6.527, "beta": 116.97}, "sites": [["Co", "4e", 0.2307, 0, 0.2195], ["Sb", "4e", 0.1514, 0.6429, 0.3344], ["Sb", "4e", 0.3526, 0.1393, 0.6313]], "relaxed_in": "r²SCAN", "starting_structure": "a calculated one from the Materials Project"}, "values": {"mean_charges_e": {"Co": -0.22, "Sb": 0.11}, "mean_basin_volumes_Å3": {"Co": 13.3, "Sb": 23.5}}, "ground_state": {"method": "r²SCAN", "program": "our DFT code", "energy_above_hull_meV_per_atom": 36, "magnetic_order": "none"}, "run_times": {"this_property": ["Our DFT code, r²SCAN single point with Bader charges (12 atoms, 384 k-points): 14 s on 16 vCPUs (AMD EPYC)."]}}